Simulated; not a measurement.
{"film": "amorphous TeO₂", "guest": "Ga", "charge": "+3", "method": "Plane-wave PAW DFT in our DFT code, at Γ, in fixed periodic cells with one added atom of the guest. Many starts were proposed by a learned potential, and r²SCAN found every structure here, with a cutoff of 330 eV, coarse grids and a held total spin. Energies are single points at those structures, with a free spin and the program's search for lower electronic states, in r²SCAN, r²SCAN+rVV10 and PBEsol at 570 eV, and in HSE06 and DD-PBE0 at 510 eV. (The cutoffs are smooth, and the program's warnings quote their upper ends, 10% higher.) Another method may prefer another site, spin or path than r²SCAN's. DD-PBE0 is PBE0 with 1/ε∞ of exact exchange, here 0.22. A full shell with a wide gap was tested for a magnetic state only in r²SCAN. There is no spin–orbit coupling, and no thermal or zero-point term. A cell's highest filled and lowest empty Kohn–Sham levels are given where they lie at the guest, shifted for its images, which can put them outside the gap.", "cells": "The film is modelled by 6 periodic cells, with no surface, which were chosen from 8 for a low energy and a wide gap. First the learned potential PET-MAD-S 1.6 quenched them from the melt at a median rate of about 50 K/ps, with springs to keep hot anions from pairing. r²SCAN, in an earlier build of our DFT code, then aged each by keeping whichever of over 100 local disturbances lowered it, and r²SCAN+rVV10 relaxed it to zero stress. This record uses 2 of them.", "check_against_measurements": "This film and charge haven't been checked. In the method's main check, which it missed, singly charged ions' barriers in SiO₂ and As₂Se₃ were about a quarter too low. Six looser comparisons were from 56% too low to 31% too high, and four disputed or doubtful measurements were missed by factors of 2 to 9.", "known_errors": "Cells' barriers scatter by a median 21% of their mean. A missed chain leaves a barrier too high, and a missed site too low. Searched twice as hard from another seed, 11 barriers under 2.8 eV moved by a mean of 7% (37% at worst). Higher ones are usually too high: 11 moved by a mean of 12% (39% at worst), mostly downwards. The RPA, at r²SCAN's structures, differed from 113 full shells' barriers by a mean of 4%, and VASP's r²SCAN from 14 barriers by 1%. In cells four times as large, 9 barriers at charge +1 moved by a mean of 1.4%, and 3 other saddles weren't found again. Real films have rarer and deeper traps, and other defects, than a few small cells do.", "film_alone": {"atoms_in_a_cell": {"O": 68, "Te": 34}, "density_g_per_cm3": 5.61, "r²SCAN_permittivity_at_Γ_as_a_median_of_three_cells": {"static": 24.56, "optical": 4.49}, "gap_at_Γ_eV": {"r²SCAN": 3.12, "r²SCAN+rVV10": 3.09, "PBEsol": 2.74, "HSE06": 3.91, "DD-PBE0": 4.42}}, "definitions": "A cell's barrier is the highest top on the lowest chain of hops found that takes the guest from its lowest site to a site at least 10 Å away, and counts from the lowest site. The search, in r²SCAN, pulled the guest from the low sites in many directions, ran elastic bands between some of them, converged the saddles that mattered, and relaxed to both sides of each. The other methods were run only at the first site and r²SCAN's one or two highest tops, so they can miss their own highest. It's that atom's own barrier, with no field and no other defect. The charge is the whole cell's, and the barrier has no correction for its images. The film's strain energy is that of its atoms as they stand, with the guest taken away, over the untouched film. Its lasting change compares the last site with the first, each emptied and relaxed. Two of the film's atoms count as bonded up to 0.33 Å over their covalent radii's sum, unless both are Si, Ge, B or P and they share two or more N, O or C neighbours. A bond is listed as broken or made only if their distance also changes by over 0.5 Å, and a metal's contacts with metals, Si or Ge aren't listed.", "this_charge's_mean_energy_over_the_stablest_at_mid-gap_eV": {"r²SCAN": 0.0, "HSE06": 0.0}, "mean_barrier_eV": {"r²SCAN": 3.14, "r²SCAN+rVV10": 3.15, "PBEsol": 2.77, "HSE06": 3.12, "DD-PBE0": 3.09}, "methods_spread_percent_of_r²SCAN's": 12, "methods_agree_on_the_cells'_order": true, "rates": {"about": "log₁₀ of the rate a second of such a move, from each method's mean barrier, with an assumed prefactor of 10¹³ a second, no field, and the film and the charge unchanged. An error of 0.2 eV is 1.5 powers of ten at 400 °C.", "100 °C": {"r²SCAN": -29.4, "r²SCAN+rVV10": -29.5, "PBEsol": -24.4, "HSE06": -29.1, "DD-PBE0": -28.7, "r²SCAN's_slowest_and_fastest_cells": [-30.8, -28.0]}, "400 °C": {"r²SCAN": -10.5, "r²SCAN+rVV10": -10.6, "PBEsol": -7.7, "HSE06": -10.4, "DD-PBE0": -10.1, "r²SCAN's_slowest_and_fastest_cells": [-11.3, -9.7]}}, "by_cell": {"cell 1": {"search": "17 paths that a learned potential proposed, 1459 pulls (694 of them drawing together atoms of the film that had lost a bond) and 23 bands met 756 sites and 150 converged saddles, in 75,859 force calls, of which the last 15,596 gained little or nothing. It had gone on from a lower site that was found after it first ended.", "barrier_eV": {"r²SCAN": 3.25, "r²SCAN+rVV10": 3.27, "PBEsol": 2.8, "HSE06": 3.22, "DD-PBE0": 3.14, "r²SCAN in VASP 6.6.1": 3.27}, "r²SCAN": {"lowest_site": {"film's_bonds_changed": {"broken": {"Te–O": 26}, "made": {"Te–O": 25}}, "neighbours_Å": "O 1.84, O 1.85, O 1.87, O 1.92, O 2.18", "guest's_Bader_charge_e": 1.97, "cell's_moment_μB": 0, "film's_strain_energy_eV": 5.14, "atoms_within_3.6_Å_of_the_guest_xyz": "O 0.25 -1.21 -1.36; O 0.98 -0.53 1.48; O -1.26 1.38 0.11; O 1.42 1.19 -0.51; O -1.73 -0.99 0.89; Te -2.67 0.59 1.20; Te -1.37 -2.09 -1.74; Te 3.17 0.50 -0.25; O -1.05 0.76 2.95; Te 0.07 -0.85 3.14; Te 1.44 2.27 1.93; O -0.63 -3.46 -0.35; O -1.61 -0.64 -3.11"}, "highest_top": {"distance_from_the_lowest_site_Å": 8.7, "film's_bonds_changed_since_then": {"broken": {"Te–O": 18}, "made": {"Te–O": 19}}, "neighbours_Å": "O 1.91, O 1.94, O 1.97, O 1.97, O 1.97", "guest's_Bader_charge_e": 1.99, "cell's_moment_μB": 0, "film's_strain_energy_eV": 6.34, "atoms_within_3.6_Å_of_the_guest_xyz": "O -0.99 -1.61 -0.25; O 0.65 1.82 -0.23; O -0.27 0.65 1.84; O -1.36 0.65 -1.27; O 1.81 -0.54 0.58; Te 1.13 2.03 1.60; O 1.17 -1.63 -2.06; Te 0.29 -2.63 1.58; Te -2.60 -1.31 -1.24; Te -1.76 2.54 -1.18; O -3.39 -0.41 0.20; Te 0.46 -0.56 -3.36; O -2.10 2.74 0.65"}, "hops": [{"top_eV": 1.75, "neighbours_at_the_top_Å": "O 1.82, O 1.82, O 1.83, O 1.84", "next_site_eV": 0.0, "neighbours_there_Å": "O 1.84, O 1.85, O 1.87, O 1.93, O 2.20", "guest_moves_Å": 0.0, "film's_largest_move_Å": 2.9, "lesser_sites_passed": 1}, {"top_eV": 2.08, "neighbours_at_the_top_Å": "O 1.91, O 1.96, O 1.96, O 1.97, O 1.97, O 2.12", "next_site_eV": 0.25, "neighbours_there_Å": "O 1.81, O 1.83, O 1.84, O 1.92, O 2.46", "guest_moves_Å": 0.2, "film's_largest_move_Å": 1.3, "lesser_sites_passed": 5}, {"top_eV": 2.18, "neighbours_at_the_top_Å": "O 1.81, O 1.90, O 1.91, O 1.99, O 2.07", "next_site_eV": 0.41, "neighbours_there_Å": "O 1.83, O 1.85, O 1.86, O 1.86", "guest_moves_Å": 1.5, "film's_largest_move_Å": 2.9, "lesser_sites_passed": 10}, {"top_eV": 3.09, "neighbours_at_the_top_Å": "O 1.78, O 1.78, O 1.78", "next_site_eV": 0.87, "neighbours_there_Å": "O 1.83, O 1.84, O 1.85, O 1.86", "guest_moves_Å": 2.9, "film's_largest_move_Å": 1.7, "lesser_sites_passed": 3}, {"top_eV": 3.19, "neighbours_at_the_top_Å": "O 1.78, O 1.86, O 1.90, Te 2.88", "next_site_eV": 1.88, "neighbours_there_Å": "O 1.88, O 1.90, O 1.93, O 1.94, O 1.94", "guest_moves_Å": 5.3, "film's_largest_move_Å": 1.0, "lesser_sites_passed": 10}, {"top_eV": 3.25, "neighbours_at_the_top_Å": "O 1.91, O 1.94, O 1.97, O 1.97, O 1.97", "next_site_eV": 2.73, "neighbours_there_Å": "O 1.80, O 1.81, O 1.88, O 1.88, Te 2.97", "guest_moves_Å": 3.5, "film's_largest_move_Å": 2.4, "lesser_sites_passed": 3}], "film's_bonds_changed_at_the_end": {"broken": {"Te–O": 15}, "made": {"Te–O": 14}}, "lasting_change_in_the_film_eV": 0.74}}, "cell 2": {"search": "4 paths that a learned potential proposed, 277 pulls (112 of them drawing together atoms of the film that had lost a bond) and 5 bands met 186 sites and 18 converged saddles, in 12,089 force calls, of which the last 7,371 gained little or nothing.", "barrier_eV": {"r²SCAN": 3.03, "r²SCAN+rVV10": 3.04, "PBEsol": 2.73, "HSE06": 3.03, "DD-PBE0": 3.03}, "r²SCAN": {"lowest_site": {"film's_bonds_changed": {"broken": {"Te–O": 5}, "made": {"Te–O": 1}}, "neighbours_Å": "O 1.85, O 1.85, O 1.93, O 1.98, O 1.99", "guest's_Bader_charge_e": 2.04, "cell's_moment_μB": 0, "film's_strain_energy_eV": 5.04, "atoms_within_3.6_Å_of_the_guest_xyz": "O 0.07 -1.79 0.46; O 1.25 0.23 -1.35; O -1.05 1.34 0.90; O -1.63 0.02 -1.13; O 1.18 0.20 1.59; Te -2.87 1.24 0.45; O -1.05 -0.81 2.88; Te 0.42 -2.18 2.32; Te 1.17 1.80 2.47; O 1.34 2.87 0.90; Te 2.99 0.96 -1.24; O 3.54 0.22 0.41; O -3.08 -1.33 1.29"}, "highest_top": {"distance_from_the_lowest_site_Å": 8.8, "film's_bonds_changed_since_then": {"broken": {"Te–O": 3}, "made": {"Te–O": 5}}, "neighbours_Å": "O 1.80, O 1.82, O 1.85, O 2.45, Te 2.63", "guest's_Bader_charge_e": 1.83, "cell's_moment_μB": 0, "film's_strain_energy_eV": 4.92, "atoms_within_3.6_Å_of_the_guest_xyz": "O 0.67 -0.96 -1.37; O -0.37 1.52 -0.93; O 0.56 0.90 1.52; O -2.37 -0.42 0.46; Te -1.25 -1.66 1.62; Te 0.46 2.98 0.04; Te 0.41 0.41 -3.05; O -1.36 -0.39 -2.89; O 1.21 -1.29 2.82; O -1.58 -2.94 -0.04; O -1.12 3.15 1.08; Te 1.25 0.62 3.29; Te 2.59 -2.21 -1.08"}, "hops": [{"top_eV": 1.99, "neighbours_at_the_top_Å": "O 1.77, O 1.83, O 1.86, O 2.35, O 2.41", "next_site_eV": 1.49, "neighbours_there_Å": "O 1.82, O 1.83, O 1.84, O 1.92", "guest_moves_Å": 1.9, "film's_largest_move_Å": 2.3, "lesser_sites_passed": 3}, {"top_eV": 3.0, "neighbours_at_the_top_Å": "O 1.83, O 1.88, O 1.88, O 1.97", "next_site_eV": 1.42, "neighbours_there_Å": "O 1.78, O 1.84, O 1.85, O 1.92", "guest_moves_Å": 1.6, "film's_largest_move_Å": 2.2}, {"top_eV": 2.52, "neighbours_at_the_top_Å": "O 1.73, O 1.80, O 1.87", "next_site_eV": 1.42, "neighbours_there_Å": "O 1.84, O 1.88, O 1.90, O 1.91, O 2.12", "guest_moves_Å": 2.2, "film's_largest_move_Å": 1.3, "lesser_sites_passed": 2}, {"top_eV": 2.33, "neighbours_at_the_top_Å": "O 1.79, O 1.84, O 1.90, O 1.94", "next_site_eV": 0.68, "neighbours_there_Å": "O 1.95, O 1.96, O 1.96, O 1.99, O 2.01, O 2.11", "guest_moves_Å": 3.1, "film's_largest_move_Å": 1.4, "lesser_sites_passed": 1}, {"top_eV": 2.49, "neighbours_at_the_top_Å": "O 1.84, O 1.84, O 1.88, O 1.94", "next_site_eV": 0.91, "neighbours_there_Å": "O 1.90, O 1.92, O 1.92, O 1.97, O 1.98", "guest_moves_Å": 3.8, "film's_largest_move_Å": 1.6, "lesser_sites_passed": 9}, {"top_eV": 3.03, "neighbours_at_the_top_Å": "O 1.80, O 1.82, O 1.85, O 2.45, Te 2.63", "next_site_eV": 1.1, "neighbours_there_Å": "O 1.83, O 1.83, O 1.86, O 1.94", "guest_moves_Å": 4.0, "film's_largest_move_Å": 1.7, "lesser_sites_passed": 1}], "film's_bonds_changed_at_the_end": {"broken": {"Te–O": 8}, "made": {"Te–O": 7}}, "lasting_change_in_the_film_eV": -0.72}}}, "doubts": ["Some of these results are doubtful; see the notes after them."], "notes_on_the_results": {"doubts": ["In cell 1 the guest leaves the film damaged, so a lower way probably exists, which may be a collective one."]}, "run_times": ["further relaxations at one charge, in r²SCAN at the searches' cutoff, in our DFT code, 2 runs (103 atoms): 83 to 88 s each on one H100.", "a stretch of the search for hops, in r²SCAN at the searches' cutoff, in our DFT code, 8 runs (103 atoms): 298 to 4,216 s each on one H100.", "searches for saddles and their ends with a learned potential, and not DFT, 6 runs (103 atoms): 348 to 833 s each on one shared H100.", "saddles from proposed paths, in r²SCAN at the searches' cutoff, in our DFT code, 3 runs (103 atoms): 120 to 306 s each on one H100.", "bands that could complete a lower chain, in r²SCAN at the searches' cutoff, in our DFT code (103 atoms): 41 s on one H100.", "relaxations of the film with the guest taken out, in r²SCAN at the searches' cutoff, in our DFT code, 3 runs (102 atoms): 428 to 673 s each on 4 vCPUs (AMD EPYC 9755).", "single points in r²SCAN, with the search for lower states, in our DFT code, 9 runs (102 to 103 atoms): 69 to 490 s each on 8 vCPUs (AMD EPYC 9755).", "single points in r²SCAN, then r²SCAN+rVV10, then PBEsol, with the search for lower states, in our DFT code, 6 runs (103 atoms): 91 to 191 s each on 8 vCPUs (AMD EPYC 9755).", "single points in HSE06, then DD-PBE0, with the search for lower states, in our DFT code, 6 runs (103 atoms): 15 s each on one H100."]}